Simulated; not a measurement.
{"material": "amorphous SiO₂/largely crystalline HfO₂ with an oxide layer of 75% Li and 25% V", "family": "dipole layers between amorphous silica and largely crystalline hafnia", "design": {"dopant": "V", "codopant": "Li", "share": 75}, "added_cations_1e14_per_cm2": {"Li": 5.44, "V": 1.81}, "method": "Learned potentials made this structure. NEP89 quenched the two films, and PET-MAD relaxed them, and then, with every mass set to 25 u, melted the middle of the stack at 5000 K, held it at 3200 K for 4.5 ps, cooled it to 1400 K in 9 ps and then to 100 K, and relaxed it. r²SCAN at 500 eV (PAW, Γ point, dipole correction) then relaxed it for up to 12 steps, towards 0.12 eV/Å. Atoms tagged 0 stayed where the potentials put them, and those tagged 2 moved as one body. The undoped stacks' and crystalline oxides' values were calculated beforehand in the DFT code, with the same PAW files. A threshold shift is the vacuum step of a blank, which is the same stack with a layer of HfO₂, less this stack's.", "check_against_measurements": "This method missed its check: for six elements, differences between mean shifts were 0.32 V off, where 0.25 was allowed and predicting no change gives 0.44. That supports a large change's direction, and not its size. The other quantities are unchecked. No measured shift was compared for Li. No measured shift was compared for V.", "limits": "There is no silicon channel, gate metal or fixed charge, and the layer was put at the interface by hand. The potentials have no explicit long-range electrostatics. PET-MAD's energies favour large dipoles more than r²SCAN's do, so it probably exaggerates differences between layers. The slab's free faces can set its gap. The melt's height is fixed by an assumed volume for each oxide, which the added thickness mostly repeats.", "note": "This is one small glass. Its step scatters from glass to glass by 0.6 to 1.2 V, depending on the layer, so only the mean of many is a prediction. A state's shares are as the DFT code divides it among the atoms, and another division would give other shares.", "zero_of_the_shifts": "The blank only adds HfO₂ to HfO₂, which should shift nothing, yet its vacuum step lies 0.26 ± 0.05 V from that of the stack with no layer, for an unknown cause. So the zero of these shifts is unsure by about that much, and those from the blank were mostly more negative than the measured ones.", "threshold_shift_of_all_cells_V": {"mean": -0.813, "standard_error": 0.087, "cells": 126, "mean_from_the_stack_with_no_layer": -0.547}, "r2SCAN": {"vacuum_step_hafnia_less_silica_eV": -1.176, "slab_gap_eV": 2.731, "highest_filled_state_shares": {"O": 0.94, "Si": 0.0, "Hf": 0.05, "Li": 0.01, "V": 0.0}, "lowest_empty_state_shares": {"O": 0.26, "Si": 0.01, "Hf": 0.05, "Li": 0.01, "V": 0.68}, "threshold_shift_V": 0.226, "largest_force_left_eV_per_angstrom": 0.112, "dopants": {"Li": {"effective_coordination_number": 3.15, "oxygen_bond_angstrom": 1.953, "share_of_its_oxygens_on_Si": 0.27, "share_of_its_oxygens_on_Hf": 0.53}, "V": {"effective_coordination_number": 3.8, "oxygen_bond_angstrom": 1.725, "share_of_its_oxygens_on_Si": 0.12, "share_of_its_oxygens_on_Hf": 0.5}}, "Si_O_Si_bridges": 46, "oxygens_on_one_Si": 4, "O_O_bonds": 0}, "structure_from_the_learned_potentials": {"cell_angstrom": [10.5, 10.5, 28.0], "elements": "O O O O Si O O Si O O O Si O O Si O O Si O O O O O O O O O O Si O Si O Si O O Si O Si O O O O Si O Si O O Si O O Si Si Si O O Si O O O O O Si Si O Si Si O Si Si Si O O O O O O O O O O Hf Hf Hf Hf Hf O Hf O O Hf Hf O O O O O O O O Hf O O O Hf Hf O Hf O O Hf Hf O Hf O O Hf O O O O O O Hf O O Hf Hf Hf O O Hf Hf Hf O Hf O O O O O O O O O O Li O O O Li Li Li Li V O V O O O Li", "tags": "0100001010110000100011001011011001110111011010101010100011111110001101102121212122212111221212222211221212211112222121111221121121112222111112211111111111111111", "positions_angstrom": [[1.927, 1.31, 7.595], [8.15, 9.544, 9.708], [3.949, 4.829, 5.824], [0.362, 1.265, 5.474], [1.901, 1.433, 5.962], [4.692, 8.739, 5.34], [6.337, 6.264, 11.917], [2.369, 4.428, 5.954], [1.307, 1.21, 12.046], [0.579, 6.617, 7.398], [0.646, 6.399, 11.718], [5.308, 5.117, 11.495], [9.398, 4.539, 7.175], [5.057, 4.369, 8.025], [8.849, 8.543, 6.02], [2.846, 0.21, 5.448], [1.016, 9.026, 11.866], [0.757, 1.27, 8.712], [10.086, 7.746, 5.298], [2.122, 8.178, 5.819], [7.09, 9.898, 12.213], [8.802, 5.237, 11.529], [7.41, 8.107, 5.387], [7.438, 3.297, 8.4], [5.153, 2.196, 9.204], [5.612, 6.641, 6.634], [4.791, 7.862, 9.406], [2.276, 7.55, 10.0], [5.364, 5.053, 6.594], [0.464, 3.797, 11.86], [4.217, 2.667, 12.507], [6.166, 9.104, 7.458], [8.04, 3.655, 6.923], [2.974, 3.04, 11.541], [0.05, 5.068, 9.51], [8.775, 8.157, 9.193], [9.86, 1.13, 7.907], [0.55, 10.469, 11.325], [3.969, 1.997, 13.929], [0.995, 2.514, 9.724], [2.357, 2.89, 5.4], [9.501, 0.278, 11.622], [7.85, 6.551, 11.434], [6.804, 4.389, 6.113], [1.436, 2.648, 11.286], [1.598, 4.3, 7.41], [3.913, 8.285, 11.951], [5.981, 8.136, 6.15], [7.293, 1.281, 10.492], [1.528, 5.65, 5.199], [5.697, 1.19, 10.306], [9.491, 1.085, 6.32], [5.986, 3.56, 9.012], [8.904, 10.156, 5.868], [3.611, 9.394, 7.646], [0.962, 7.053, 5.88], [4.974, 4.087, 12.704], [10.239, 7.985, 9.82], [7.862, 6.981, 9.849], [0.872, 0.004, 9.725], [6.151, 4.244, 10.434], [8.048, 10.437, 11.045], [3.775, 7.425, 10.622], [8.875, 8.168, 7.594], [4.966, 9.235, 8.537], [0.256, 5.11, 7.913], [4.003, 5.817, 10.883], [10.358, 5.107, 11.128], [3.306, 9.262, 6.046], [0.937, 7.738, 10.855], [5.2, 10.257, 9.776], [8.444, 2.309, 6.1], [2.556, 6.584, 22.739], [2.472, 0.18, 19.102], [2.552, 1.335, 22.742], [1.855, 2.975, 15.836], [6.053, 9.024, 22.797], [9.618, 0.252, 19.207], [4.3, 1.374, 20.787], [8.296, 7.693, 12.477], [9.554, 5.213, 21.267], [4.304, 2.627, 22.372], [0.805, 7.876, 22.369], [7.806, 1.019, 18.558], [7.802, 7.877, 22.369], [4.022, 0.104, 17.104], [0.764, 6.681, 18.506], [7.725, 9.467, 17.829], [7.803, 1.377, 20.787], [0.804, 2.626, 22.37], [2.718, 4.182, 17.391], [2.554, 9.024, 22.801], [4.189, 2.619, 17.013], [0.805, 4.098, 20.981], [0.8, 1.375, 20.785], [2.554, 3.776, 22.799], [9.552, 6.581, 22.739], [7.801, 6.626, 20.784], [6.712, 2.763, 18.736], [2.151, 9.563, 17.127], [6.052, 6.583, 22.739], [9.554, 3.772, 22.792], [0.606, 8.239, 16.72], [2.556, 10.463, 21.272], [9.125, 8.566, 16.736], [6.053, 1.334, 22.742], [6.053, 5.213, 21.268], [2.618, 5.48, 19.121], [6.652, 6.874, 14.498], [7.557, 7.533, 18.977], [4.179, 1.396, 18.656], [7.803, 9.35, 20.981], [6.054, 10.463, 21.272], [9.554, 9.021, 22.793], [6.054, 3.775, 22.796], [0.615, 1.627, 18.749], [4.301, 6.624, 20.782], [2.534, 10.078, 15.188], [6.46, 5.658, 18.831], [4.34, 5.376, 17.044], [5.915, 0.353, 19.122], [4.303, 4.097, 20.982], [4.303, 7.875, 22.369], [9.508, 3.067, 15.045], [7.363, 4.265, 16.397], [7.804, 2.627, 22.37], [6.186, 6.122, 16.243], [7.974, 4.183, 18.386], [4.304, 9.348, 20.983], [1.03, 5.333, 17.045], [3.192, 1.482, 15.618], [4.304, 6.886, 18.605], [9.555, 10.462, 21.27], [0.807, 9.349, 20.983], [2.554, 5.212, 21.269], [7.803, 4.099, 20.98], [5.759, 8.169, 19.312], [5.723, 9.249, 14.037], [7.912, 1.369, 16.529], [9.42, 2.694, 18.373], [9.513, 5.356, 19.166], [9.554, 1.33, 22.742], [0.803, 6.624, 20.785], [9.62, 7.915, 18.714], [2.594, 7.915, 18.329], [6.292, 0.688, 13.458], [7.977, 6.904, 16.976], [5.257, 7.687, 16.929], [8.332, 9.023, 14.906], [0.39, 4.29, 15.561], [0.228, 1.791, 15.599], [5.329, 9.354, 11.834], [5.702, 9.42, 17.686], [7.168, 8.422, 13.798], [0.905, 0.666, 17.008], [7.911, 2.735, 15.47], [7.013, 2.317, 14.173], [2.35, 2.757, 18.775], [5.06, 1.454, 11.778], [3.464, 8.988, 13.672]]}, "structure_after_r2SCAN": {"cell_angstrom": [10.5, 10.5, 28.0], "elements": "O O O O Si O O Si O O O Si O O Si O O Si O O O O O O O O O O Si O Si O Si O O Si O Si O O O O Si O Si O O Si O O Si Si Si O O Si O O O O O Si Si O Si Si O Si Si Si O O O O O O O O O O Hf Hf Hf Hf Hf O Hf O O Hf Hf O O O O O O O O Hf O O O Hf Hf O Hf O O Hf Hf O Hf O O Hf O O O O O O Hf O O Hf Hf Hf O O Hf Hf Hf O Hf O O O O O O O O O O Li O O O Li Li Li Li V O V O O O Li", "tags": "0100001010110000100011001011011001110111011010101010100011111110001101102121212122212111221212222211221212211112222121111221121121112222111112211111111111111111", "positions_angstrom": [[1.927, 1.31, 7.595], [8.147, 9.55, 9.704], [3.949, 4.829, 5.824], [0.362, 1.265, 5.474], [1.901, 1.433, 5.962], [4.692, 8.739, 5.34], [6.331, 6.189, 11.889], [2.369, 4.428, 5.954], [1.287, 1.237, 12.029], [0.579, 6.617, 7.398], [0.666, 6.417, 11.7], [5.277, 5.068, 11.475], [9.398, 4.539, 7.175], [5.057, 4.369, 8.025], [8.849, 8.543, 6.02], [2.846, 0.21, 5.448], [1.018, 9.04, 11.853], [0.757, 1.27, 8.712], [10.086, 7.746, 5.298], [2.122, 8.178, 5.819], [7.073, 9.907, 12.204], [8.817, 5.255, 11.541], [7.41, 8.107, 5.387], [7.438, 3.297, 8.4], [5.169, 2.126, 9.111], [5.612, 6.641, 6.634], [4.798, 7.84, 9.368], [2.285, 7.572, 9.983], [5.364, 5.053, 6.594], [0.474, 3.818, 11.855], [4.156, 2.661, 12.462], [6.166, 9.104, 7.458], [8.04, 3.655, 6.923], [2.968, 3.038, 11.422], [0.051, 5.081, 9.507], [8.771, 8.161, 9.197], [9.86, 1.13, 7.907], [0.547, 10.481, 11.315], [3.757, 1.987, 13.841], [0.941, 2.528, 9.705], [2.357, 2.89, 5.4], [9.496, 0.28, 11.603], [7.837, 6.549, 11.448], [6.804, 4.389, 6.113], [1.417, 2.664, 11.252], [1.598, 4.3, 7.41], [3.964, 8.217, 11.925], [5.981, 8.136, 6.15], [7.282, 1.285, 10.478], [1.528, 5.65, 5.199], [5.689, 1.183, 10.284], [9.491, 1.085, 6.32], [5.97, 3.518, 8.99], [8.904, 10.156, 5.868], [3.611, 9.394, 7.646], [0.962, 7.053, 5.88], [4.886, 4.088, 12.708], [10.24, 7.996, 9.813], [7.862, 6.985, 9.858], [0.893, 0.008, 9.72], [6.086, 4.122, 10.452], [8.033, 10.446, 11.042], [3.788, 7.391, 10.58], [8.875, 8.168, 7.594], [4.966, 9.235, 8.537], [0.256, 5.11, 7.913], [4.004, 5.783, 10.814], [10.366, 5.129, 11.125], [3.306, 9.262, 6.046], [0.946, 7.758, 10.839], [5.197, 10.227, 9.798], [8.444, 2.309, 6.1], [2.202, 6.468, 22.666], [2.018, 0.024, 18.933], [2.198, 1.219, 22.669], [1.546, 2.498, 15.973], [5.7, 8.908, 22.725], [9.227, 0.172, 19.19], [3.947, 1.258, 20.715], [8.231, 7.696, 12.5], [9.201, 5.097, 21.195], [3.95, 2.511, 22.299], [0.451, 7.76, 22.296], [7.418, 0.955, 18.515], [7.449, 7.761, 22.296], [3.701, -0.086, 17.054], [0.45, 6.482, 18.377], [7.418, 9.415, 17.836], [7.449, 1.261, 20.714], [0.45, 2.51, 22.297], [2.459, 4.014, 17.414], [2.201, 8.909, 22.728], [3.956, 2.476, 17.02], [0.452, 3.982, 20.908], [0.446, 1.26, 20.713], [2.201, 3.66, 22.726], [9.199, 6.465, 22.667], [7.447, 6.51, 20.712], [6.4, 2.729, 18.705], [1.804, 9.37, 17.091], [5.698, 6.467, 22.667], [9.2, 3.656, 22.72], [0.39, 7.862, 16.674], [2.203, 10.347, 21.2], [9.087, 8.799, 16.847], [5.7, 1.218, 22.669], [5.7, 5.097, 21.196], [2.283, 5.327, 19.053], [6.55, 6.914, 14.472], [7.312, 7.502, 18.885], [3.814, 1.232, 18.593], [7.45, 9.234, 20.909], [5.7, 10.347, 21.199], [9.201, 8.905, 22.72], [5.701, 3.659, 22.723], [0.245, 1.408, 18.627], [3.948, 6.508, 20.71], [2.078, 10.119, 15.19], [6.22, 5.613, 18.607], [4.061, 5.224, 17.026], [5.556, 0.254, 19.066], [3.95, 3.982, 20.909], [3.95, 7.759, 22.297], [9.316, 2.562, 15.082], [7.216, 4.179, 16.275], [7.451, 2.511, 22.297], [6.033, 6.108, 16.217], [7.685, 4.095, 18.28], [3.95, 9.232, 20.91], [0.758, 5.036, 16.977], [3.081, 1.328, 15.543], [4.027, 6.753, 18.498], [9.202, 10.347, 21.197], [0.454, 9.233, 20.91], [2.201, 5.096, 21.196], [7.45, 3.983, 20.908], [5.452, 8.044, 19.195], [5.636, 9.307, 14.022], [7.32, 1.284, 16.481], [9.113, 2.561, 18.248], [9.21, 5.274, 19.07], [9.2, 1.215, 22.669], [0.449, 6.508, 20.712], [9.402, 7.893, 18.694], [2.311, 7.772, 18.285], [6.233, 0.643, 13.422], [7.721, 6.978, 16.923], [4.89, 7.577, 16.774], [8.235, 9.032, 14.955], [0.1, 3.82, 15.662], [0.114, 1.176, 15.357], [5.329, 9.354, 11.774], [5.401, 9.288, 17.597], [7.103, 8.441, 13.826], [0.04, 0.004, 17.012], [7.667, 2.582, 15.408], [6.815, 2.311, 14.043], [2.021, 2.561, 18.762], [5.028, 1.471, 11.739], [3.687, 8.768, 13.683]]}, "run_times": ["melt and quench of 2 cells with the learned potential PET-MAD, 64 runs (160 atoms): 2,052 to 5,844 s each on 4 vCPUs (AMD EPYC, Intel Xeon).", "r²SCAN relaxation, 127 runs (160 atoms): 99 to 671 s each on 16 vCPUs (AMD EPYC, Intel Xeon).", "HSE06 single point, 4 runs (160 atoms): 463 to 882 s each on 16 vCPUs (AMD EPYC, Intel Xeon)."]}